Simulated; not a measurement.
{"formula": "Ag2Zn(CO3)2", "space_group": "C2/m", "property": "Bader charges", "method": {"name": "r²SCAN, with Bader's analysis of the density", "program": "our DFT code", "known_error": "In our tests on over 100 crystals, our DFT code's and VASP's mean charges of an element differed by 0.01 e in the median, and by about 0.3 e at most, in perchlorates, where our DFT code's match a calculation with all the electrons."}, "notes": ["A Bader charge is not an oxidation state: in a salt it's usually smaller, and in an alloy it also counts how the atoms share the space.", "Our own script averages the atoms' charges, and gives any maximum of the density on a bond between two like atoms of a non-metal or metalloid to those atoms.", "The remaining notes are on the crystal's structure and ground state.", "r²SCAN puts Cu's and Ag's filled d levels too high, so such a compound's gap is typically 0.8 to 1.5 eV too narrow, and can close."], "values": {"mean_charges_e": {"Ag": 0.74, "Zn": 1.5, "C": 2.35, "O": -1.28}, "mean_basin_volumes_Å3": {"Ag": 17.4, "Zn": 8.5, "C": 3.0, "O": 12.2}}, "structure": {"cell": {"a": 8.731, "b": 5.04, "c": 6.39, "beta": 119.42}, "sites": [["Ag", "4i", 0.1896, 0, 0.6374], ["Zn", "2a", 0, 0, 0], ["C", "4i", 0.4354, 0, 0.2215], ["O", "4i", 0.2798, 0, 0.1867], ["O", "8j", 0.0205, 0.2801, 0.2477]], "relaxed_in": "r²SCAN", "starting_structure": "a calculated one from the Alexandria database"}, "ground_state": {"method": "r²SCAN", "program": "our DFT code", "energy_above_hull_meV_per_atom": 73, "magnetic_order": "none"}, "run_times": {"this_property": ["Our DFT code, r²SCAN single point with Bader charges (11 atoms, 300 k-points): 19 s on 4 vCPUs (AMD EPYC)."]}}